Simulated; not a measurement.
{"property": "capture of carriers at a defect's level", "host": "α-Al₂O₃", "formula": "Al2O3", "space_group": "R-3c", "defect": "Ca on a site of Al next to Ge on a site of Al", "symbol": "Ca_Al–Ge_Al", "level": "(-1/-2)", "series": ["Capture at the levels of Ca_Al–Ge_Al in α-Al₂O₃", "Capture at the (-1/-2) level of Ca_Al in α-Al₂O₃, alone and with a neighbouring defect", "Capture at the (-1/-2) level of Ge_Al in α-Al₂O₃, alone and with a neighbouring defect"], "method": "Every value is calculated by DFT, and not measured, in our plane-wave PAW DFT code. Each is under its method's name: the screened hybrid HSE06; DD-r²SCAN, which is r²SCAN with a share of 1/ε∞ = 0.322 of unscreened exact exchange; the middle-range hybrid HISS; or plain r²SCAN, whose gap is too narrow. The cell has 190 sites, on r²SCAN's lattice, with one mean-value k-point and smooth cutoffs centred on 510 eV (HSE06 and HISS) and 540 eV (DD-r²SCAN and r²SCAN). Each charge's start came from a search of many sites, shapes and spins in r²SCAN and HSE06, on an earlier build. HSE06 relaxed those starts. To find two states that a downhill path joins, one charge's structure is then given the other charge and relaxed. Each method relaxed both states at those spins, and followed each along the line through the minima, with closed shells kept unpolarised. Lower electronic states were searched for at both minima's structures, and not at the other points. The points take a looser SCF tolerance than the default, which moved a test's energy by under 0.2 meV. Where the carrier leaves its orbital on the defect, the difference of the two curves is extended as a straight line. Levels have Kumagai and Oba's correction (Phys. Rev. B 89, 195205), and count from that method's own band edges. The ions beyond the cell are added, as a second vibration that a point charge displaces, to the relaxation energies, Huang–Rhys factors, light, barriers and cross-sections. Cross-sections follow Alkauskas, Yan and Van de Walle (Phys. Rev. B 90, 075202), on each method's anharmonic curves. All take HSE06's electron–phonon coupling with the bands within 26 meV of the edge, uncorrected for the cell's charge, and a point charge's Sommerfeld factor at HSE06's harmonic mean mass. That analysis is by our own code. There is no spin–orbit coupling, dispersion term, vibrational entropy or narrowing of the gap by vibrations.", "lab_check": {"result": "This kind missed most of the marks that were set before it was compared with measurements. Only its levels passed. The figures are HSE06's, mostly for Si, Ge and GaN, and no gate oxide or silicon nitride was checked.", "levels": "Passed in HSE06 and DD-r²SCAN, and missed in the other two. 55 of 57 were found, and missed by 0.13 eV on average (10% of the gap), and by up to 0.67. DD-r²SCAN's missed by 0.13, HISS's by 0.18 and r²SCAN's by 0.28. Differences within a host missed by 0.14 eV, which is 90% of their mean size, though those over 0.2 eV had the right sign in 93% of pairs. The only three in oxides (Ga₂O₃ and ZnO) were all about 0.4 eV too shallow (34 to 71% of their depth). HSE06's gaps of GaN and AlN are 8% too narrow, and the other hybrids' 5 to 16% too wide. Oxides' gaps may be further off.", "relaxation_energies": "Missed. 20 were too large by 0.17 eV on average (53% of the measured mean), as an offset and not a factor, and the other hybrids' were larger still. In GaN about 0.07 eV of that comes from how the measured ones are defined. Changes within a host were good to 28%, and those over 0.1 eV had the right sign in 96% of pairs. Ten phonon energies were 37% too low, largely as they leave out the ions beyond the cell.", "light": "Missed. All 16 energies were too low, by 0.45 eV on average (17%; DD-r²SCAN's missed by 12% and HISS's by 11%) and by up to 1.3 in ZnO, though changes over 0.2 eV within a host all had the right sign. Ten widths in GaN were within 11% on average, but their order was unreliable.", "cross_sections": "Missed badly. 30 of 44 got a value. The 16 that release under three times their relaxation energy were off by a median factor of 10, and by up to 10⁵. The other 14 were off by a median factor of about 6,000, and by up to 10¹⁰ or more, nearly all too low, as were all 7 at attractive centres.", "barriers": "Missed. The cross-sections' own had a value for only 11, which missed by 0.02 eV on average, or as much as their size. Of the 16 classical barriers on the curves, 8 were under 0.1 eV, and the rest were 0.12 to 2.3 eV. So a high barrier or a small cross-section here doesn't show that the real capture is slow."}, "known_error": "A random sample, of 69 levels of 25 defects, was repeated in HSE06 in a cell about twice as large, at one k-point. In gaps over 2 eV the levels moved by 0.3% of the gap on average, the relaxation energies by 1.5% of their mean and the barriers by 5% of theirs. In narrower gaps those were 1.3%, 7% and 27%, the last mostly in a few cases. Cross-sections typically moved under twofold, but at worst by over 10⁵ (in Ge). By the later, fuller set of those repeats, about one in nine distances between the minima, and one in seven Huang–Rhys factors, moved by 10% or more. Searching 26 crossings in all coordinates changed their barriers by about 20% of their mean, and lowered 5 by over 0.1 eV. In a small cell, VASP's HSE06 repeated 172 sums of the two relaxation energies to 0.3% of their mean in the wider gaps, and to 0.5% in the narrower. In one more it ended in another electronic state, and was 55% higher. A barrier that rests on an extended curve is rough. Searching 61 defects again, with three times the random moves, found a lower state at 7 of their 183 stable charges (4%).", "definitions": "Q is the mass-weighted distance along the straight line from the higher charge's minimum (x = 0) to the lower's (x = 1). A charge's relaxation energy is its energy at the other's structure above its own minimum. Its phonon energy is from the cell's curvature along Q about that minimum, and its Huang–Rhys factor counts the phonons in its relaxation. A barrier on the curves is the least classical energy at which the two states meet, with the carrier at its band's edge. Tunnelling or a crossing off the line can make a real activation energy far lower, and a repulsive centre's field adds to it. Marcus's is (released − λ)²/4λ, for the mean relaxation energy λ, where the two are within twofold. A capture is inverted if it releases more than the final charge's relaxation energy. Light's energies are vertical ones, between the level and that band's edge. They're given where they lie in the gap and both charges keep the carrier on the defect, and don't show that it glows. A width is at half height, for a Gaussian. It takes one vibration along the line for all those in the cell, and so is narrower than they would give wherever soft and stiff ones both take part. A cross-section is for direct capture by many phonons alone, into one final structure, and is the coefficient over √(3kT/m), with the density-of-states mass. It leaves out capture through excited or hydrogen-like states, other vibrations, Auger capture and light, so a real one can be far larger. The carrier is taken to be in its band, though many oxides trap holes by themselves. A host's atom between the sites, with an empty site beside it, has sometimes just swung aside by about 1 Å, with its bonds whole. A small v is a vacancy.", "notes_with_values_in_HSE06_unless_they_name_another_method": ["Some of these results are doubtful; see the notes after them."], "band_gap_eV": {"HSE06": 8.11, "DD-r²SCAN": 10.15, "HISS": 9.45, "r²SCAN": 7.15}, "level_above_valence_band_eV": {"HSE06": 5.6, "DD-r²SCAN": 6.76, "HISS": 6.25, "r²SCAN": 4.86}, "distance_between_the_minima_u½Å": {"HSE06": 2.34, "DD-r²SCAN": 2.42, "HISS": 2.39, "r²SCAN": 2.3}, "longest_move_of_an_atom_Å": {"HSE06": 0.2, "DD-r²SCAN": 0.21, "HISS": 0.2, "r²SCAN": 0.19}, "part_of_each_relaxation_energy_from_ions_beyond_the_cell_eV": 0.39, "states": [{"charge": -1, "net_spin_μB": 1, "structure_in_HSE06": "One Ca lies on a 6-fold site of Al, with 6 O at 2.07 to 2.30 Å. One Ge lies on a 6-fold site of Al, with 6 O at 1.87 to 2.18 Å. Those two atoms are 3.58 Å apart.", "relaxation_energy_eV": {"HSE06": 1.67, "DD-r²SCAN": 1.79, "HISS": 1.81, "r²SCAN": 1.6}, "phonon_energy_meV": {"HSE06": 46, "DD-r²SCAN": 47, "HISS": 47, "r²SCAN": 45}, "Huang_Rhys_factor": {"HSE06": 32.0, "DD-r²SCAN": 34.0, "HISS": 34.0, "r²SCAN": 30.0}}, {"charge": -2, "net_spin_μB": 0, "structure_in_HSE06": "One Ca lies on a 6-fold site of Al, with 6 O at 2.08 to 2.31 Å. One Ge lies 0.31 Å from a 6-fold site of Al, with 6 O at 1.94 to 2.39 Å. Those two atoms are 3.40 Å apart.", "relaxation_energy_eV": {"HSE06": 1.79, "DD-r²SCAN": 1.93, "HISS": 1.96, "r²SCAN": 1.71}, "phonon_energy_meV": {"HSE06": 46, "DD-r²SCAN": 46, "HISS": 47, "r²SCAN": 45}, "Huang_Rhys_factor": {"HSE06": 34.0, "DD-r²SCAN": 37.0, "HISS": 37.0, "r²SCAN": 33.0}}], "electron_capture": {"reaction": "Ca_Al–Ge_Al(-1) + e⁻ → Ca_Al–Ge_Al(-2)", "centre": "repulsive", "energy_released_eV": {"HSE06": 2.51, "DD-r²SCAN": 3.39, "HISS": 3.2, "r²SCAN": 2.29}, "barrier_on_the_curves_eV": {"HSE06": 0.08, "r²SCAN": 0.05}, "Marcus's_barrier_eV": {"HSE06": 0.09, "DD-r²SCAN": 0.31, "HISS": 0.23, "r²SCAN": 0.06}, "emitted_light_eV": {"HSE06": 0.73, "DD-r²SCAN": 1.46, "HISS": 1.24, "r²SCAN": 0.58}, "its_width_at_0_K_eV": {"DD-r²SCAN": 0.8, "HISS": 0.81}, "absorbed_light_that_frees_the_carrier_eV": {"HSE06": 4.19, "DD-r²SCAN": 5.18, "HISS": 5.01, "r²SCAN": 3.89}, "direct_multiphonon_cross_section_at_300_K_cm²": {"HSE06": 6.1e-17, "DD-r²SCAN": 7.7e-19, "HISS": 4.3e-18, "r²SCAN": 1.1e-16}, "its_range_among_the_hybrids_in_decades": 1.9, "in_HSE06": {"coupling_eV_per_u½Å": 0.077, "coupling_taken_at": "Ca_Al–Ge_Al(-2)", "Sommerfeld_factor_at_300_K": 0.011, "coefficient_at_300_K_cm³_per_s": 1.1e-09, "cross_section_cm²": {"150 K": 1.2e-17, "450 K": 1.4e-16}, "its_activation_energy_near_300_K_eV": 0.06}}, "hole_capture": {"reaction": "Ca_Al–Ge_Al(-2) + h⁺ → Ca_Al–Ge_Al(-1)", "centre": "attractive", "energy_released_eV": {"HSE06": 5.6, "DD-r²SCAN": 6.76, "HISS": 6.25, "r²SCAN": 4.86}, "barrier_on_the_curves_eV": {"HSE06": "over 2.5", "DD-r²SCAN": "over 2.5", "HISS": "over 2.5"}, "Marcus's_barrier_eV": {"HSE06": 2.16, "DD-r²SCAN": "over 2.5", "HISS": "over 2.5", "r²SCAN": 1.55}, "emitted_light_eV": {"HSE06": 3.93, "DD-r²SCAN": 4.97, "HISS": 4.43, "r²SCAN": 3.26}, "its_width_at_0_K_eV": {"HSE06": 0.72, "DD-r²SCAN": 0.74, "HISS": 0.74, "r²SCAN": 0.7}, "absorbed_light_that_frees_the_carrier_eV": {"HSE06": 7.39, "DD-r²SCAN": 8.69, "HISS": 8.21, "r²SCAN": 6.57}, "doubts_on_the_cross_section": "In HSE06 the capture releases over three times its relaxation energy, where one vibration gives far too little, and other routes usually take over. An attractive centre often captures much faster through its hydrogen-like states.", "direct_multiphonon_cross_section_at_300_K_cm²": {"HSE06": "under 1e-24", "DD-r²SCAN": "under 1e-24", "HISS": "under 1e-24", "r²SCAN": "under 1e-24"}, "in_HSE06": {"coupling_eV_per_u½Å": 0.049, "coupling_taken_at": "Ca_Al–Ge_Al(-1)", "Sommerfeld_factor_at_300_K": 31.0}}, "agreement_between_methods": {"the_level_lies": {"in the gap's upper half": "HSE06, DD-r²SCAN, HISS and r²SCAN"}, "the_lower_barrier_on_the_curves_is": {"the electron's": "HSE06, DD-r²SCAN, HISS and r²SCAN"}, "the_electron's_capture_is": {"inverted": "HSE06, DD-r²SCAN, HISS and r²SCAN"}, "the_hole's_capture_is": {"inverted": "HSE06, DD-r²SCAN, HISS and r²SCAN"}, "range_of_λ_among_the_hybrids_as_percent_of_its_mean": 9}, "atoms_in_HSE06": {"orbital_that_takes_the_carrier": "By Löwdin's projections at x = 0.5 and one k-point, which can make like atoms differ, it has 44% on Ge1 (mostly s), 13% on O3 (mostly p), 11% on O1 (mostly p) and 10% on O2 (mostly p), and 1% on the half of the atoms that is furthest from the defect.", "bonds_and_near_distances_that_change_most_Å_from_-1_to_-2": ["O9–Ge1 2.185 → 2.393", "O8–Ge1 2.112 → 2.288", "O5–Ge1 2.075 → 2.246", "O3–Ge1 2.057 → 2.202", "O2–Ge1 1.974 → 2.087", "O1–Ge1 1.865 → 1.941"], "columns": "atom | place at x = 0, in Å from the defect's middle | move to x = 1, in Å | moments at x = 0 and 1, in μB | Bader charges likewise", "nearest_atoms": ["Ca1 | 1.19 0.66 -1.16 | -0.01 0.01 0.03 | 0.00 0.00 | 1.53 1.53", "Ge1 | -1.19 -0.66 1.16 | 0.03 0.03 -0.19 | 0.36 0.00 | 1.94 1.41", "O1 | -0.30 0.85 0.53 | 0.07 0.17 0.03 | 0.11 0.00 | -1.54 -1.59", "O2 | -3.00 -0.59 0.40 | -0.15 0.02 -0.01 | 0.11 0.00 | -1.61 -1.67", "O3 | -0.40 -2.40 0.41 | 0.09 -0.18 -0.01 | 0.14 0.00 | -1.62 -1.69", "O4 | 3.16 0.77 -1.78 | -0.01 0.00 0.00 | 0.00 0.00 | -1.68 -1.68", "O5 | -1.99 0.55 2.64 | -0.01 0.02 0.02 | 0.04 0.00 | -1.64 -1.67", "O6 | 0.08 2.30 -1.80 | 0.00 0.01 -0.01 | 0.00 0.00 | -1.68 -1.68", "O7 | 0.31 -1.13 -1.77 | 0.00 -0.01 0.02 | 0.00 0.00 | -1.68 -1.68", "O8 | 0.30 -0.68 2.66 | 0.04 0.02 0.04 | 0.06 0.00 | -1.64 -1.67", "O9 | -1.93 -2.05 2.67 | 0.00 -0.03 0.04 | 0.06 0.00 | -1.65 -1.69", "O10 | 1.90 -0.71 0.53 | -0.01 -0.01 0.01 | 0.00 0.00 | -1.69 -1.69", "O11 | 2.02 1.97 0.53 | 0.04 0.01 0.02 | 0.00 0.00 | -1.69 -1.69"]}, "curves_in_HSE06": {"columns": "x | Q in u½Å | the cell's energy in eV above its own minimum, of Ca_Al–Ge_Al(-1) | of Ca_Al–Ge_Al(-2). Brackets mark a point that the curve leaves out, as one charge's electrons are changing their state there or before it, and a dash one that wasn't obtained.", "points": ["-1.39 | -3.26 | 2.432 | –", "-1.00 | -2.34 | 1.382 | (4.585)", "-0.66 | -1.53 | 0.602 | (3.521)", "-0.32 | -0.75 | 0.145 | 2.390", "0.00 | 0.00 | 0.000 | 1.393", "0.25 | 0.58 | 0.085 | 0.784", "0.50 | 1.17 | 0.333 | 0.347", "0.75 | 1.75 | 0.735 | 0.085", "1.00 | 2.34 | 1.279 | 0.000", "1.32 | 3.08 | 2.153 | 0.135", "1.67 | 3.90 | 3.341 | 0.590", "2.04 | 4.78 | 4.790 | 1.386", "2.45 | 5.72 | 6.543 | 2.581"]}, "host_crystal": {"primitive_cell_Å": ["-4.7596 0.0000 0.0000", "2.3798 -4.1219 0.0000", "-2.3798 1.3740 4.3321"], "supercell_matrix": [[-2, -3, -1], [0, 2, -1], [3, 0, -1]], "nearest_image_Å": 12.7, "means_over_directions_in_r²SCAN": {"optical_permittivity": 3.1, "static_permittivity": 10.1, "mean_longitudinal_optical_phonon_meV": 108}, "masses_of_one_band_and_valley_in_HSE06": {"electron": {"density_of_states": 0.38, "harmonic_mean": 0.38}, "hole": {"density_of_states": 2.1, "harmonic_mean": 0.9}}}, "notes_on_the_results": {"notes_with_values_in_HSE06_unless_they_name_another_method": ["This Ca_Al–Ge_Al(-1) lies 0.02 eV above the lowest that was found at that charge. The level between the two charges' lowest states is at 5.63 eV from the valence band's edge.", "Ca_Al–Ge_Al(-1) is never the lowest charge (a negative U), by at least 0.44 eV: 0 and -2 are equal at 6.07 eV from the valence band's edge.", "In the search for starts this pair at -2 lay above its separated parts at every Fermi level, so there it isn't bound, and would last only while they can't move."]}, "run_times": ["HSE06 relaxation and search for lower electronic states in our DFT code, 3 runs (190 atoms): 18 to 25 s each on one H100.", "HSE06 in our DFT code: both charges' relaxations, the points of both curves, and the searches for lower electronic states (190 atoms): 167 s on one H100.", "HSE06 relaxation of the perfect supercell, and band edges in the primitive cell, in our DFT code (190 atoms): 22 s on one H200.", "HSE06 electron–phonon couplings with the band edges in our DFT code (190 atoms): 106 s on one H100.", "DD-r²SCAN in our DFT code: both charges' relaxations, the points of both curves, and the searches for lower electronic states (190 atoms): 202 s on one H100.", "DD-r²SCAN relaxation of the perfect supercell, and band edges in the primitive cell, in our DFT code (190 atoms): 14 s on one H200.", "HISS in our DFT code: both charges' relaxations, the points of both curves, and the searches for lower electronic states (190 atoms): 248 s on one H100.", "HISS relaxation of the perfect supercell, and band edges in the primitive cell, in our DFT code (190 atoms): 28 s on one H200.", "r²SCAN in our DFT code: both charges' relaxations, the points of both curves, and the searches for lower electronic states (190 atoms): 669 s on 32 vCPUs (Intel Xeon 6975P-C).", "r²SCAN relaxation of the perfect supercell, and band edges in the primitive cell, in our DFT code (190 atoms): 12 s on 32 vCPUs (AMD EPYC)."]}